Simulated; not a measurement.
{"formula": "Sc6PSe3S2", "space_group": "C2/m", "property": "electric field gradients and quadrupole couplings", "method": {"name": "r²SCAN", "program": "dft", "known_error": "In our tests on 74 crystals, 83 quadrupole couplings of various elements lay typically 10% from the measured ones, and within 25% four times in five, though small ones can be far off."}, "notes": ["The gradients are for atoms at rest. Vzz is the tensor's principal value of largest size. A coupling is the size of eQVzz/h, for the isotope's tabulated quadrupole moment Q (Stone, IAEA, INDC(NDS)-0833, 2021). A site's number counts its element's sites in the structure's order."], "caution": "Some of these results are doubtful; see the notes after them.", "values": {"sites": {"Sc1": {"Vzz_1e21_V_per_m2": -1.82, "asymmetry": 0.08, "Vzz_axis": "along its bonds to P and Se", "isotope": "45Sc", "quadrupole_coupling_size_MHz": 9.68, "highest_NQR_line_MHz": 2.07}, "Sc2": {"Vzz_1e21_V_per_m2": -1.8, "asymmetry": 0.08, "Vzz_axis": "along its bonds to P and Se", "isotope": "45Sc", "quadrupole_coupling_size_MHz": 9.6, "highest_NQR_line_MHz": 2.05}, "P": {"Vzz_1e21_V_per_m2": -0.12, "asymmetry": 0.6}, "Se1": {"Vzz_1e21_V_per_m2": 2.77, "asymmetry": 0.35}, "Se2": {"Vzz_1e21_V_per_m2": 2.4, "asymmetry": 0.47}, "S": {"Vzz_1e21_V_per_m2": -0.41, "asymmetry": 0.07, "isotope": "33S", "quadrupole_coupling_size_MHz": 0.692, "highest_NQR_line_MHz": 0.346}}}, "structure": {"cell": {"a": 6.529, "b": 11.314, "c": 6.623, "beta": 109.14}, "sites": [["Sc", "4i", 0.25, 0, 0.7773], ["Sc", "8j", 0.2361, 0.1622, 0.2229], ["P", "2a", 0, 0, 0], ["Se", "2d", 0, 0.5, 0.5], ["Se", "4h", 0, 0.1685, 0.5], ["S", "4g", 0, 0.3336, 0]], "relaxed_in": "r²SCAN", "starting_structure": "a calculated one from the Alexandria database"}, "ground_state": {"method": "r²SCAN", "program": "dft", "energy_above_hull_meV_per_atom": 20, "magnetic_order": "none"}, "notes_on_the_results": {"notes": ["At P, Se1, Se2 and S, a coarser mesh of k-points may change the gradient by up to a quarter, or by 0.04 × 10²¹ V/m² where it is small."]}, "run_times": {"this_property": ["r²SCAN single point with electric field gradients, 2 runs (12 atoms): 15 s (448 k-points) and 20 s (900 k-points) on 16 vCPUs (AMD EPYC)."]}}